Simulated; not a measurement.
{"subject": "Diffusion of one Ru adatom on Ru(0001) under 1.5% of biaxial tension", "series": ["Adatoms on Ru(0001) under 1.5% of biaxial tension, in which the adatom changes", "Ru adatoms on Ru(0001), under strain, in which the biaxial strain changes"], "substrate": "The cell has Ru₆₄ and one adatom, in 10.95 × 10.95 Å at 60°, and is 21.9 Å high. It was cut from the hcp crystal (a = 2.697 Å in r²SCAN+rVV10, and r²SCAN+rVV10's c/a of 1.577), with close-packed rows along x, and its lowest 32 atoms are held. The clean slab was relaxed in each semilocal method, also from one random shake, which found nothing lower by over 0.02 eV. No other reconstruction was tried, whatever the real face does.", "method": {"r²SCAN+rVV10": "Plane-wave PAW in the DFT code, with a cutoff of 450 eV (the middle of a smooth one), 3 × 3 k-points centred on Γ, Gaussian smearing of 0.15 eV extrapolated to zero, and a dipole correction. Spin is collinear, with a free moment. Each site and saddle is converged to 0.03 eV/Å on DFT's own forces, and each saddle's DFT curvature along its path is negative or nearly zero, unless a doubt says otherwise. Forces had an SCF tolerance of 1e-6 eV an atom, which is looser than the default. Each energy had the default, and the program's search for lower electronic states.", "PBEsol": "Converged in the same way at its own lattice constant (-0.2%), with a cutoff of 420 eV. Its points began at r²SCAN+rVV10's, and it had no search of its own for other sites or paths.", "RPBE": "Converged in the same way at its own lattice constant (+1.4%), with a cutoff of 420 eV. Its points began at r²SCAN+rVV10's, and it had no search of its own for other sites or paths.", "search": "The learned potential PET-MAD-S v1.6.0, corrected to this case's 14 r²SCAN+rVV10 points, proposed the structures. From 6 unlike places it found 2 sites and traced 2 paths between sites, and 1 exchange with one surface atom, of which DFT followed the lowest if it came within about 0.6 eV of the hops. Every energy here is DFT's, but which sites a saddle joins, and the stability of each point in other directions, rest on that corrected potential.", "left_out": "The energies have no zero-point or thermal part, and no spin–orbit coupling. The cell is neutral, and the surface has no defects but those named."}, "known_errors": ["No measurement on a strained, capped, alloyed or partly covered metal was compared. Against 87 measured barriers on flat faces, mostly of metals, r²SCAN+rVV10's median error is 26% (0.08 eV), more often too high than too low, which misses our mark of 20%. Between cases that share an adatom or a substrate and differ by over 0.1 eV, it has the right order in 169 of 186 pairs, with a mean error of 47% of the mean difference. The measurements have errors too, and those of different laboratories sometimes differ severalfold. On the 67 that all three have, the median errors are 25% in r²SCAN+rVV10, 26% in PBEsol and 19% in RPBE.", "Against 26 measured adsorption energies of metal atoms, nearly all on metals, r²SCAN+rVV10's median error is 26% (0.53 eV; always guessing the measured median gives 15%), and it binds too strongly in 21. That misses our mark of 10%.", "A harder search from other starts, begun on another potential, was made for 24 random cases of this sort. It changed none of 31 barriers by over 0.03 eV, and 2 more had a value in only one of the searches. Rearranged structures are only met by chance, and it met one over 0.1 eV below the usual search's lowest in 1 of those cases. In one its lowest site was 1.6 eV (20%) higher.", "In 15 random cases on flat metals, two more layers with a finer k-mesh and more vacuum changed barriers by a mean of 0.01 eV (2% of their mean size) and at most 0.03 eV, and adsorption energies by a mean of 0.04 eV (1% or less of their mean size) and at most 0.14 eV. In 1 case the larger cell gave no barrier. In one more the two cells' lowest sites were unlike structures, 2.8 eV apart.", "In 11 random cases on flat metals, a wider cell changed barriers by a mean of 0.01 eV (3% of their mean size) and at most 0.07 eV, and adsorption energies by a mean of 0.04 eV (1% of their mean size) and at most 0.11 eV. In one more the two cells' lowest sites were unlike structures, 1.1 eV apart."], "meanings": "An adsorption energy is from the clean slab and the free atom, and is negative where the atom binds. A barrier for hopping is the highest saddle on the lowest route that was found from the adatom's lowest site to a copy of it, less that site's energy. A structure counts as rearranged, and not as a site, if an atom of the slab has left its place, or if the adatom lies over 2 Å below where it would touch the slab from above (by covalent radii).", "energies_eV": {"barrier for hopping, in the easiest direction": {"r²SCAN+rVV10": 0.531, "PBEsol": 0.624, "RPBE": 0.578}, "adsorption energy": {"r²SCAN+rVV10": -5.417, "PBEsol": -6.397, "RPBE": -4.925}}, "agreement_between_methods": ["The barrier for hopping spans 0.093 eV among these 3 methods, or 16% of their mean size.", "The adsorption energy spans 1.472 eV among these 3 methods, or 26% of their mean size.", "They agree on the sign of each energy that more than one of them gives."], "rates_per_second": {"about": "At 25, 100, 250 and 400 °C, for crossing one copy of that saddle from the site that its barrier counts from, by transition-state theory with no tunnelling or recrossing. Every method takes r²SCAN+rVV10's prefactors, which treat the adatom alone, on a held slab, as a quantum harmonic oscillator. The prefactors haven't been checked against measurements, and an error of 0.1 eV in a barrier changes a rate 49-fold at 25 °C and 5.6-fold at 400 °C.", "hopping, in the easiest direction": {"prefactor": "4.0e12, 4.0e12, 3.9e12, 3.9e12 (from vibrations of 3.5, 3.5 and 5.0 THz at the site, and 3.4 and 4.7 THz across the saddle)", "r²SCAN+rVV10": "4.2e3, 2.7e5, 3.0e7, 4.1e8", "PBEsol": "1.1e2, 1.5e4, 3.8e6, 8.3e7", "RPBE": "6.7e2, 6.2e4, 1.1e7, 1.8e8", "fastest_over_slowest": "37, 18, 7.9, 5"}}, "routes_in_r²SCAN+rVV10": {"barrier for hopping, in the easiest direction": "Routes of this height span the whole plane. On the corrected potential one of them has 2 moves, of 1.6 and 1.6 Å, and advances by (2.7, 0.0) Å."}, "sites_and_saddles_in_r²SCAN+rVV10": {"lowest site": {"place": "an hcp hollow (above an atom of the second layer)", "nearest_neighbours_A": "3 Ru at 2.37", "height_over_the_clean_slab's_outermost_atom_A": 1.66, "most_displaced_atom_of_the_slab": "Ru, by 0.18 Å", "adatom's_Bader_charge_e": -0.05, "adatom's_Hirshfeld_moment_muB": 0.83, "cell's_moment_muB": 2.31, "change_in_the_work_function_eV": -0.37, "atoms_around_the_adatom_A": "Ru 0.00 0.00 0.00; Ru 1.52 -0.87 -1.60; Ru -1.52 -0.88 -1.60; Ru 0.00 1.75 -1.60; Ru -2.75 1.59 -1.65; Ru 0.00 -3.18 -1.65; Ru 2.75 1.59 -1.65; Ru 0.00 0.00 -3.69"}, "saddle of the hop": {"energy_over_the_lowest_site_eV": 0.531, "place": "0.3 Å from an fcc hollow (above no atom of the second layer)", "nearest_neighbours_A": "2 Ru at 2.37, 1 Ru at 2.62", "height_over_the_clean_slab's_outermost_atom_A": 1.82, "most_displaced_atom_of_the_slab": "Ru, by 0.17 Å", "adatom's_Bader_charge_e": 0.01, "adatom's_Hirshfeld_moment_muB": 1.88, "cell's_moment_muB": 2.58, "change_in_the_work_function_eV": -0.37, "adatom's_rough_share_of_the_motion_along_the_path": 0.85, "atoms_around_the_adatom_A": "Ru 0.00 0.00 0.00; Ru -0.38 -1.54 -1.76; Ru 1.14 1.10 -1.76; Ru -1.69 0.98 -1.74; Ru 2.45 -1.41 -1.79; Ru -3.04 -1.41 -1.81; Ru -0.30 3.34 -1.81; Ru 1.06 -0.61 -3.85"}, "other site 1": {"energy_over_the_lowest_site_eV": 0.404, "place": "an fcc hollow (above no atom of the second layer)", "nearest_neighbours_A": "3 Ru at 2.33", "height_over_the_clean_slab's_outermost_atom_A": 1.58, "most_displaced_atom_of_the_slab": "Ru, by 0.24 Å", "adatom's_Bader_charge_e": -0.06, "adatom's_Hirshfeld_moment_muB": 0.0, "change_in_the_work_function_eV": -0.28, "atoms_around_the_adatom_A": "Ru 0.00 0.00 0.00; Ru -1.56 0.90 -1.48; Ru 0.00 -1.80 -1.48; Ru 1.56 0.90 -1.48; Ru 2.76 -1.59 -1.56; Ru 0.00 3.19 -1.56; Ru -2.76 -1.59 -1.56; Ru -1.35 -0.78 -3.59; Ru 1.35 -0.78 -3.59; Ru 0.00 1.56 -3.59"}}, "clean_surface": {"work_function_eV": {"r²SCAN+rVV10": 5.08, "PBEsol": 5.12, "RPBE": 4.78}, "top_layer's_d_band_centre_from_the_Fermi_level_eV": {"r²SCAN+rVV10": {"Ru": -1.52}}}, "free_atom": {"moment_muB": {"r²SCAN+rVV10": 4.0, "PBEsol": 4.0, "RPBE": 4.0}}, "run_times": ["r²SCAN+rVV10 relaxation of a bulk metal in the DFT code (2 atoms): 12 s on 8 vCPUs (AMD EPYC).", "r²SCAN+rVV10 relaxation of a clean slab (64 atoms): 827 s on 16 vCPUs (AMD EPYC).", "search for sites and paths on the learned potential PET-MAD-S v1.6.0 (65 atoms): 97 s on 8 vCPUs (Intel Xeon).", "r²SCAN+rVV10 single points that steer the search in the DFT code, 2 runs (65 atoms): 194 to 221 s each on 16 vCPUs (AMD EPYC).", "search for sites and paths on the learned potential PET-MAD-S v1.6.0, corrected to the DFT points so far, 3 runs (65 atoms): 124 to 212 s each on 8 vCPUs (AMD EPYC, Intel Xeon).", "r²SCAN+rVV10 points that settle a minimum, and its search for lower states, in the DFT code, 2 runs (65 atoms): 893 to 1,028 s each on 16 vCPUs (AMD EPYC).", "r²SCAN+rVV10 points that settle a saddle, and its search for lower states, in the DFT code (65 atoms): 911 s on 16 vCPUs (AMD EPYC).", "r²SCAN+rVV10 single point of a clean slab, with the search for lower states, in the DFT code (64 atoms): 818 s on 16 vCPUs (AMD EPYC).", "r²SCAN+rVV10 states of a free atom in the DFT code (1 atoms): 40 s on 8 vCPUs (AMD EPYC).", "r²SCAN+rVV10 single points for the adatom's vibrations in the DFT code, 2 runs (65 atoms): 522 to 589 s each on 16 vCPUs (AMD EPYC).", "PBEsol relaxation of a bulk metal in the DFT code (2 atoms): 8 s on 8 vCPUs (AMD EPYC).", "PBEsol relaxation of a clean slab, 2 runs (64 atoms): 13 to 172 s each on 16 vCPUs (AMD EPYC).", "PBEsol single point of a clean slab, with the search for lower states, in the DFT code (64 atoms): 170 s on 16 vCPUs (AMD EPYC).", "PBEsol states of a free atom in the DFT code (1 atoms): 14 s on 8 vCPUs (AMD EPYC).", "PBEsol points that settle a minimum, and its search for lower states, in the DFT code (65 atoms): 270 s on 16 vCPUs (AMD EPYC).", "PBEsol points that settle a saddle, and its search for lower states, in the DFT code (65 atoms): 378 s on 16 vCPUs (AMD EPYC).", "RPBE relaxation of a bulk metal in the DFT code (2 atoms): 8 s on 8 vCPUs (AMD EPYC).", "RPBE relaxation of a clean slab, 2 runs (64 atoms): 19 to 198 s each on 16 vCPUs (AMD EPYC).", "RPBE single point of a clean slab, with the search for lower states, in the DFT code (64 atoms): 254 s on 16 vCPUs (AMD EPYC).", "RPBE states of a free atom in the DFT code (1 atoms): 16 s on 8 vCPUs (AMD EPYC).", "RPBE points that settle a minimum, and its search for lower states, in the DFT code (65 atoms): 247 s on 16 vCPUs (AMD EPYC).", "RPBE points that settle a saddle, and its search for lower states, in the DFT code (65 atoms): 662 s on 16 vCPUs (AMD EPYC)."]}